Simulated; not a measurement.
{"material": "amorphous SiO₂/largely crystalline HfO₂ with an oxide layer of 75% Y and 25% Mg", "family": "dipole layers between amorphous silica and largely crystalline hafnia", "design": {"dopant": "Mg", "codopant": "Y", "share": 75}, "added_cations_1e14_per_cm2": {"Mg": 1.81, "Y": 5.44}, "method": "Learned potentials made this structure. NEP89 quenched the two films, and PET-MAD relaxed them, and then, with every mass set to 25 u, melted the middle of the stack at 5000 K, held it at 3200 K for 4.5 ps, cooled it to 1400 K in 9 ps and then to 100 K, and relaxed it. r²SCAN at 500 eV (PAW, Γ point, dipole correction) then relaxed it for up to 12 steps, towards 0.12 eV/Å. Atoms tagged 0 stayed where the potentials put them, and those tagged 2 moved as one body. The undoped stacks' and crystalline oxides' values were calculated beforehand in the DFT code, with the same PAW files. A threshold shift is the vacuum step of a blank, which is the same stack with a layer of HfO₂, less this stack's.", "check_against_measurements": "This method missed its check: for six elements, differences between mean shifts were 0.32 V off, where 0.25 was allowed and predicting no change gives 0.44. That supports a large change's direction, and not its size. The other quantities are unchecked. Measured with Y alone, in other stacks: −0.14 V for 0.1 nm of its oxide, and −0.22 V for 0.7 nm (Zheng et al., IEEE Transactions on Electron Devices, 2022).", "limits": "There is no silicon channel, gate metal or fixed charge, and the layer was put at the interface by hand. The potentials have no explicit long-range electrostatics. PET-MAD's energies favour large dipoles more than r²SCAN's do, so it probably exaggerates differences between layers. The slab's free faces can set its gap. The melt's height is fixed by an assumed volume for each oxide, which the added thickness mostly repeats.", "note": "This is one small glass. Its step scatters from glass to glass by 0.6 to 1.2 V, depending on the layer, so only the mean of many is a prediction. A state's shares are as the DFT code divides it among the atoms, and another division would give other shares.", "zero_of_the_shifts": "The blank only adds HfO₂ to HfO₂, which should shift nothing, yet its vacuum step lies 0.26 ± 0.05 V from that of the stack with no layer, for an unknown cause. So the zero of these shifts is unsure by about that much, and those from the blank were mostly more negative than the measured ones.", "threshold_shift_of_all_cells_V": {"mean": -0.417, "standard_error": 0.074, "cells": 127, "mean_from_the_stack_with_no_layer": -0.151}, "r2SCAN": {"vacuum_step_hafnia_less_silica_eV": -0.214, "slab_gap_eV": 3.436, "highest_filled_state_shares": {"Si": 0.0, "O": 0.95, "Hf": 0.05, "Mg": 0.0, "Y": 0.0}, "lowest_empty_state_shares": {"Si": 0.13, "O": 0.66, "Hf": 0.02, "Mg": 0.12, "Y": 0.06}, "threshold_shift_V": -1.718, "largest_force_left_eV_per_angstrom": 0.059, "dopants": {"Mg": {"effective_coordination_number": 3.37, "oxygen_bond_angstrom": 1.969, "share_of_its_oxygens_on_Si": 1.0, "share_of_its_oxygens_on_Hf": 0.0}, "Y": {"effective_coordination_number": 4.84, "oxygen_bond_angstrom": 2.242, "share_of_its_oxygens_on_Si": 0.48, "share_of_its_oxygens_on_Hf": 0.61}}, "Si_O_Si_bridges": 39, "oxygens_on_one_Si": 18, "O_O_bonds": 0}, "structure_from_the_learned_potentials": {"cell_angstrom": [10.5, 10.5, 29.0], "elements": "Si O O O O Si Si O O O Si O Si O O Si Si O Si Si O O O O O O O Si O O Si O O O O O O O Si O Si Si O O Si O Si O O O O Si O O O O Si O O O Si O O Si O O Si O O Si Si Si O Hf Hf O O O O O O O O Hf O Hf O O O O O Hf O Hf O Hf O O O O O Hf Hf O O Hf Hf O O O O O Hf Hf O O O O Hf Hf O O O O Hf Hf O O O O Hf Hf O O Hf Hf O Hf Hf O O O Hf O O O Mg O O Y O O O O Y O Y Y O Mg Y O Y", "tags": "0000010110110111001010101011001011000011011001010110110111100001101001002212221211111122212121211221211122121112221111221221121112222221122122111111111111111111111", "positions_angstrom": [[2.89, 8.423, 5.784], [7.888, 6.806, 6.133], [8.286, 2.009, 7.111], [9.665, 8.575, 5.636], [4.387, 8.602, 5.209], [0.909, 9.6, 13.948], [6.776, 9.222, 8.666], [1.754, 4.315, 10.922], [5.359, 6.406, 15.998], [8.072, 8.752, 7.802], [0.098, 7.335, 15.262], [9.737, 4.394, 10.544], [1.938, 3.24, 6.851], [7.211, 10.28, 9.903], [9.07, 2.755, 15.691], [9.264, 5.799, 9.898], [1.843, 8.073, 8.326], [3.144, 2.26, 6.372], [6.769, 7.2, 10.848], [1.388, 6.0, 6.326], [4.224, 3.917, 9.44], [4.971, 0.527, 5.619], [5.067, 9.699, 11.575], [1.742, 9.541, 5.427], [7.845, 6.054, 10.629], [8.966, 5.626, 8.321], [7.378, 8.41, 11.774], [6.727, 6.432, 15.126], [0.643, 9.047, 7.784], [0.4, 2.81, 6.547], [2.706, 3.519, 9.856], [2.182, 4.626, 6.088], [5.481, 6.544, 11.565], [7.357, 0.227, 12.685], [7.006, 9.18, 5.374], [5.868, 2.868, 6.064], [1.496, 6.551, 7.858], [10.315, 5.756, 6.029], [0.812, 8.166, 10.854], [6.271, 7.905, 9.488], [8.16, 8.385, 6.208], [6.644, 9.904, 11.5], [9.962, 9.495, 13.281], [10.125, 0.452, 6.157], [8.85, 5.644, 6.697], [2.099, 10.217, 12.987], [0.329, 9.528, 6.246], [2.146, 8.185, 9.872], [4.987, 1.571, 8.123], [3.059, 2.187, 10.896], [10.241, 7.06, 10.282], [9.874, 1.693, 7.128], [0.154, 1.97, 11.207], [5.642, 2.214, 10.708], [2.157, 7.042, 5.349], [3.875, 6.338, 13.431], [5.132, 5.539, 12.803], [1.563, 7.628, 12.18], [6.771, 8.001, 14.61], [5.635, 9.435, 7.539], [4.702, 1.822, 6.53], [6.578, 3.609, 8.425], [3.113, 8.473, 7.401], [0.268, 3.548, 11.468], [0.316, 9.7, 10.78], [1.97, 3.516, 8.436], [4.479, 2.495, 11.862], [10.328, 1.296, 8.613], [8.047, 4.34, 6.233], [5.401, 2.791, 9.178], [7.188, 3.207, 6.955], [5.518, 9.542, 5.926], [3.439, 2.174, 21.963], [10.438, 0.703, 23.356], [1.661, 7.702, 18.232], [6.935, 2.173, 21.968], [5.184, 4.661, 23.733], [5.19, 7.102, 23.784], [3.11, 1.352, 18.771], [5.191, 9.91, 23.729], [1.347, 3.395, 20.135], [6.954, 2.41, 17.721], [8.707, 8.653, 20.128], [4.793, 2.378, 18.013], [5.429, 3.063, 19.878], [8.713, 7.403, 17.53], [10.436, 4.701, 21.776], [10.433, 7.425, 21.971], [10.444, 9.952, 21.772], [8.784, 3.442, 20.141], [1.691, 9.907, 23.727], [10.085, 1.163, 16.309], [3.436, 4.702, 21.778], [3.641, 10.106, 19.654], [10.437, 2.176, 21.97], [7.283, 2.306, 19.647], [10.304, 8.762, 18.059], [3.437, 7.422, 21.974], [8.685, 4.661, 23.732], [8.311, 0.556, 19.561], [6.941, 7.42, 21.965], [3.752, 5.064, 16.35], [8.157, 9.425, 14.137], [1.651, 9.182, 19.966], [1.691, 1.849, 23.78], [3.44, 0.703, 23.354], [1.577, 2.662, 18.351], [8.683, 7.105, 23.791], [5.565, 0.527, 19.157], [5.109, 8.694, 20.13], [0.355, 6.673, 16.73], [3.443, 9.947, 21.773], [6.937, 5.955, 23.36], [8.685, 3.291, 22.258], [6.989, 8.496, 17.808], [3.243, 9.17, 17.964], [10.397, 6.116, 14.251], [7.988, 6.06, 16.054], [6.936, 0.705, 23.359], [8.686, 8.541, 22.256], [5.196, 3.631, 16.186], [1.684, 4.657, 23.732], [8.691, 9.914, 23.724], [0.138, 1.042, 18.267], [10.343, 4.945, 19.684], [1.686, 8.538, 22.256], [4.012, 9.361, 14.787], [3.235, 3.776, 17.822], [3.162, 6.802, 17.179], [5.185, 1.854, 23.786], [5.186, 3.293, 22.258], [5.19, 8.539, 22.257], [1.681, 7.1, 23.786], [6.938, 9.951, 21.775], [10.432, 5.953, 23.362], [6.886, 9.504, 19.596], [8.904, 6.09, 18.883], [1.688, 3.291, 22.256], [3.434, 5.953, 23.363], [0.915, 0.14, 15.185], [8.685, 1.854, 23.785], [6.938, 4.698, 21.777], [10.173, 10.012, 19.643], [0.183, 4.089, 17.889], [4.349, 1.699, 13.222], [1.374, 8.201, 14.696], [9.565, 0.582, 10.136], [0.374, 3.878, 13.018], [6.412, 5.427, 13.82], [4.796, 8.472, 16.608], [1.261, 6.358, 19.516], [2.279, 4.768, 15.086], [4.605, 4.096, 12.258], [1.259, 2.36, 16.212], [3.721, 8.551, 12.837], [4.897, 1.043, 16.373], [0.1, 4.331, 15.72], [3.256, 0.915, 14.99], [9.325, 8.301, 15.522], [1.591, 0.692, 11.35], [6.844, 2.235, 15.632], [8.231, 0.303, 15.523], [1.742, 5.6, 13.123]]}, "structure_after_r2SCAN": {"cell_angstrom": [10.5, 10.5, 29.0], "elements": "Si O O O O Si Si O O O Si O Si O O Si Si O Si Si O O O O O O O Si O O Si O O O O O O O Si O Si Si O O Si O Si O O O O Si O O O O Si O O O Si O O Si O O Si O O Si Si Si O Hf Hf O O O O O O O O Hf O Hf O O O O O Hf O Hf O Hf O O O O O Hf Hf O O Hf Hf O O O O O Hf Hf O O O O Hf Hf O O O O Hf Hf O O O O Hf Hf O O Hf Hf O Hf Hf O O O Hf O O O Mg O O Y O O O O Y O Y Y O Mg Y O Y", "tags": "0000010110110111001010101011001011000011011001010110110111100001101001002212221211111122212121211221211122121112221111221221121112222221122122111111111111111111111", "positions_angstrom": [[2.89, 8.423, 5.784], [7.888, 6.806, 6.133], [8.286, 2.009, 7.111], [9.665, 8.575, 5.636], [4.387, 8.602, 5.209], [0.628, 9.841, 13.871], [6.776, 9.222, 8.666], [1.714, 4.33, 10.914], [4.968, 6.69, 15.886], [8.072, 8.752, 7.802], [-0.236, 7.574, 15.195], [9.696, 4.403, 10.486], [1.938, 3.24, 6.851], [7.116, 10.315, 9.861], [8.666, 3.005, 15.617], [9.239, 5.828, 9.896], [1.843, 8.073, 8.326], [3.144, 2.26, 6.372], [6.697, 7.209, 10.825], [1.388, 6.0, 6.326], [4.206, 3.943, 9.418], [4.971, 0.527, 5.619], [4.876, 9.727, 11.477], [1.742, 9.541, 5.427], [7.851, 6.129, 10.651], [8.966, 5.626, 8.321], [7.198, 8.474, 11.735], [6.366, 6.677, 15.053], [0.643, 9.047, 7.784], [0.4, 2.81, 6.547], [2.69, 3.552, 9.86], [2.182, 4.626, 6.088], [5.418, 6.462, 11.439], [7.118, 0.359, 12.551], [7.006, 9.18, 5.374], [5.868, 2.868, 6.064], [1.496, 6.551, 7.858], [10.315, 5.756, 6.029], [0.756, 8.23, 10.822], [6.258, 7.888, 9.434], [8.16, 8.385, 6.208], [6.451, 9.954, 11.417], [9.692, 9.732, 13.174], [10.125, 0.452, 6.157], [8.85, 5.644, 6.697], [1.901, 10.367, 12.955], [0.329, 9.528, 6.246], [2.118, 8.194, 9.873], [4.987, 1.571, 8.123], [3.026, 2.199, 10.851], [10.243, 7.065, 10.268], [9.874, 1.693, 7.128], [0.112, 2.014, 11.211], [5.6, 2.238, 10.703], [2.157, 7.042, 5.349], [3.666, 6.419, 13.244], [4.95, 5.588, 12.723], [1.438, 7.794, 12.202], [6.45, 8.195, 14.422], [5.635, 9.435, 7.539], [4.702, 1.822, 6.53], [6.578, 3.609, 8.425], [3.113, 8.473, 7.401], [0.215, 3.594, 11.446], [0.26, 9.75, 10.686], [1.97, 3.516, 8.436], [4.421, 2.506, 11.85], [10.328, 1.296, 8.613], [8.047, 4.34, 6.233], [5.378, 2.81, 9.174], [7.188, 3.207, 6.955], [5.518, 9.542, 5.926], [2.934, 2.52, 21.874], [9.934, 1.049, 23.267], [1.224, 7.989, 18.178], [6.43, 2.519, 21.878], [4.679, 5.007, 23.644], [4.685, 7.448, 23.694], [2.646, 1.651, 18.673], [4.686, 10.256, 23.64], [0.859, 3.7, 20.054], [6.514, 2.722, 17.667], [8.229, 8.978, 20.026], [4.347, 2.671, 17.951], [4.95, 3.374, 19.783], [8.284, 7.725, 17.472], [9.931, 5.047, 21.686], [9.928, 7.771, 21.881], [9.939, 10.298, 21.682], [8.294, 3.784, 20.045], [1.186, 10.254, 23.638], [9.733, 1.432, 16.195], [2.931, 5.048, 21.688], [3.15, 10.422, 19.572], [9.932, 2.522, 21.88], [6.815, 2.622, 19.588], [9.856, 9.072, 17.962], [2.932, 7.768, 21.884], [8.18, 5.007, 23.642], [7.845, 0.874, 19.481], [6.436, 7.767, 21.875], [3.38, 5.352, 16.35], [7.872, 9.634, 14.062], [1.17, 9.488, 19.89], [1.186, 2.195, 23.69], [2.935, 1.049, 23.265], [1.125, 2.978, 18.279], [8.178, 7.451, 23.701], [5.09, 0.836, 19.077], [4.617, 9.013, 20.018], [-0.005, 6.944, 16.674], [2.938, 10.293, 21.683], [6.432, 6.301, 23.271], [8.18, 3.637, 22.169], [6.544, 8.795, 17.734], [2.738, 9.509, 17.864], [10.088, 6.361, 14.164], [7.606, 6.347, 16.022], [6.431, 1.051, 23.269], [8.182, 8.887, 22.166], [4.764, 3.887, 16.124], [1.18, 5.003, 23.642], [8.186, 10.26, 23.634], [-0.303, 1.337, 18.172], [9.867, 5.252, 19.603], [1.181, 8.884, 22.166], [3.734, 9.522, 14.819], [2.799, 4.08, 17.786], [2.822, 7.066, 17.26], [4.68, 2.2, 23.696], [4.681, 3.639, 22.169], [4.685, 8.885, 22.167], [1.176, 7.446, 23.696], [6.432, 10.297, 21.686], [9.927, 6.299, 23.272], [6.411, 9.829, 19.525], [8.447, 6.423, 18.818], [1.183, 3.637, 22.166], [2.929, 6.299, 23.274], [0.61, 0.437, 15.061], [8.18, 2.2, 23.696], [6.433, 5.045, 21.687], [9.698, 10.326, 19.551], [-0.268, 4.404, 17.812], [4.27, 1.72, 13.212], [1.041, 8.464, 14.685], [9.5, 0.652, 10.158], [0.213, 4.003, 12.98], [6.15, 5.553, 13.832], [4.396, 8.691, 16.719], [0.777, 6.681, 19.472], [1.91, 5.099, 15.102], [4.5, 4.101, 12.238], [0.833, 2.67, 16.146], [3.557, 8.691, 12.888], [4.552, 1.286, 16.335], [-0.322, 4.598, 15.662], [2.987, 1.056, 14.936], [8.981, 8.53, 15.428], [1.551, 0.731, 11.234], [6.443, 2.485, 15.596], [7.886, 0.544, 15.408], [1.483, 5.773, 13.122]]}, "run_times": ["melt and quench of 2 cells with the learned potential PET-MAD, 64 runs (163 atoms): 2,088 to 6,359 s each on 4 vCPUs (AMD EPYC, Intel Xeon).", "r²SCAN relaxation, 127 runs (163 atoms): 118 to 863 s each on 16 vCPUs (AMD EPYC, Intel Xeon).", "HSE06 single point, 4 runs (163 atoms): 732 to 803 s each on 16 vCPUs (AMD EPYC, Intel Xeon)."]}